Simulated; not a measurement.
{"formula": "Bi2Pt2O7", "space_group": "Fd-3m", "property": "elastic stiffness", "method": {"name": "r²SCAN, from the stresses under strains of about 1% with the atoms relaxed, at 0 K", "program": "dft", "known_error": "In our tests of r²SCAN on semiconductors and insulators without moments, the bulk modulus was typically 6% from the measured one (167 crystals), and the shear modulus 4%, mostly too high (57)."}, "notes": ["The constants are the independent ones, in Voigt's notation.", "The first three moduli are a polycrystal's, as Hill's means of Reuss's and Voigt's bounds, and they give the sound speeds and the Debye temperature. The hydrostatic bulk modulus is a single crystal's, in the limit of zero pressure. The minimum conductivity is Cahill's estimate of what vibrations alone would carry in the same solid fully disordered, at high temperature, and isn't the crystal's.", "An elastically stable crystal can still have unstable vibrations.", "The values leave out spin–orbit coupling.", "The remaining notes are on the crystal's structure and ground state.", "The ground state's two gaps alone don't show whether spin–orbit coupling has inverted the bands.", "With spin–orbit coupling a gap in r²SCAN is usually too narrow, unless the bands are inverted, so it needn't be nearer the real one than the gap without."], "caution": "The crystal's structure or ground state is in some doubt; see the notes after the results.", "structure": {"origin_choice": 2, "cell": {"a": 10.423}, "sites": [["Bi", "16c", 0, 0, 0], ["Pt", "16d", 0.5, 0.5, 0.5], ["O", "8a", 0.125, 0.125, 0.125], ["O", "48f", 0.4183, 0.125, 0.125]], "relaxed_in": "r²SCAN", "starting_structure": "a calculated one from the Materials Project"}, "values": {"bulk_modulus_GPa": 199, "shear_modulus_GPa": 82.7, "young_modulus_GPa": 218, "poisson_ratio": 0.32, "elastically_stable": true, "elastic_constants_GPa": {"C11": 292, "C12": 153, "C44": 92.9}, "density_g_per_cm3": 10.8, "hydrostatic_bulk_modulus_GPa": 199, "bulk_modulus_bounds_GPa": [199, 199], "shear_modulus_bounds_GPa": [81.9, 83.5], "universal_anisotropy_index": 0.1, "bulk_over_shear_modulus": 2.41, "young_moduli_along_x_y_z_GPa": [187, 187, 187], "linear_compressibilities_along_x_y_z_per_TPa": [1.67, 1.67, 1.67], "longitudinal_sound_speed_km_per_s": 5.36, "transverse_sound_speed_km_per_s": 2.77, "mean_sound_speed_km_per_s": 3.1, "debye_temperature_K": 394, "minimum_lattice_thermal_conductivity_W_per_m_K": 1.1}, "ground_state": {"method": "r²SCAN", "program": "dft", "energy_above_hull_meV_per_atom": 11, "magnetic_order": "none"}, "notes_on_the_results": {"notes": ["The remaining notes are on the crystal's structure and ground state.", "In our tests on compounds of Rh, Ir, Pd, Pt or Au with oxygen or a halogen, so narrow a gap in r²SCAN was typically 45 to 65% narrower than HSE06's, which may itself be too wide."]}, "run_times": {"this_property": ["r²SCAN relaxation in a fixed cell for the elastic constants, 2 runs (22 atoms, 4×4×4 k-mesh, 4 steps): 13 to 14 s each on 16 vCPUs (AMD EPYC).", "r²SCAN relaxation in a fixed cell for the elastic constants (22 atoms, 4×4×4 k-mesh, 1 step): 11 s on 4 vCPUs (AMD EPYC).", "Together these used 7.9 vCPU-minutes."]}}